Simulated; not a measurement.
{"formula": "V4Ru3Ir", "space_group": "Pmmm", "property": "plasma frequency and Fermi velocity", "method": {"name": "r²SCAN", "program": "The DFT code and BoltzTraP2 26.3.1", "known_error": "In our tests on 28 metals, its plasma frequencies missed the measured ones by 13% in the median and were mostly too high, most of all in the magnets Fe and FeSn, at 1.7 and 2.6 times the measured."}, "notes": ["BoltzTraP2 interpolated the bands from 5632 irreducible k-points. The sums over the Fermi surface are at 300 K, without spin–orbit coupling. The plasma frequency is Drude's, unscreened. All electrons are taken to have one mean free path λ, which isn't calculated. Correlations that make electrons heavier are left out.", "These are the figures of the magnetic order that is given, and can change much with that order.", "The remaining notes are on the crystal's structure and ground state.", "r²SCAN can give a metal moments that are too large, or that the real one lacks, and can choose the wrong order."], "values": {"plasma_frequency_eV": 5.44, "rms_fermi_velocity_1e5_m_per_s": 3.77, "resistivity_times_mean_free_path_1e-16_ohm_m2": 7.31, "lowest_plasma_frequency_eV": 5.06, "highest_plasma_frequency_eV": 5.72, "resistivity_times_mean_free_path_along_best_axis_1e-16_ohm_m2": 6.65, "resistivity_times_mean_free_path_along_worst_axis_1e-16_ohm_m2": 8.39, "spin_polarisation_of_current_percent": 43}, "structure": {"cell": {"a": 3.033, "b": 4.241, "c": 8.465}, "sites": [["V", "1a", 0, 0, 0], ["V", "1c", 0, 0, 0.5], ["V", "2r", 0, 0.5, 0.2461], ["Ru", "1f", 0.5, 0.5, 0], ["Ru", "2s", 0.5, 0, 0.251], ["Ir", "1h", 0.5, 0.5, 0.5]], "relaxed_in": "r²SCAN", "starting_structure": "a calculated one from the Alexandria database"}, "ground_state": {"method": "r²SCAN", "program": "dft", "energy_above_hull_meV_per_atom": 76, "magnetic_order": "ferromagnetic"}, "notes_on_the_results": {"notes": ["The plasma frequency is 5.72 eV along b, 5.53 along a and 5.06 along c, with a root mean square of 5.44.", "The resistivity times λ is 6.65 × 10⁻¹⁶ Ω m² along b, 7.11 along a and 8.39 along c, with a harmonic mean of 7.31.", "The mean plasma frequency is 4.61 eV for the majority spin and 2.90 eV for the minority spin, which add in squares. In these sums the two spins have 0.96 and 0.13 states per eV and atom, with root-mean-square velocities of 3.40 and 5.86 × 10⁵ m/s. With one relaxation time, the current's spin polarisation is 43%, in favour of the majority spin."]}, "run_times": {"this_property": ["r²SCAN single point with band energies, 23 runs (8 atoms, 800 k-points, spin-polarised): from 13 s (bands at 130 k-points) to 55 s (bands at 320 k-points) on 16 vCPUs, summing to 11 min.", "BoltzTraP2, band interpolation and Boltzmann transport, 4 runs (8 atoms): from 16 s (26 bands, 130 irreducible k-points) to 36 s (27 bands, 2,070 irreducible k-points) on 4 vCPUs (AMD EPYC), summing to 88 s.", "BoltzTraP2, band interpolation and Boltzmann transport (8 atoms, 27 bands, 5,632 irreducible k-points): 2.2 min on 32 vCPUs (AMD EPYC).", "Together these used 4.2 vCPU-hours."]}}